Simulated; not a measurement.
{"formula": "GaNbO4", "space_group": "Pnc2", "property": "lattice thermal conductivity", "of": {"temperature_K": 300}, "method": {"name": "the phonons' Boltzmann equation with three-phonon, four-phonon and isotope scattering, and wave-like tunnelling between branches, on forces from r²SCAN", "program": "The DFT code, phono3py 4.13 and FourPhonon 1.3, with our own scripts for the force constants", "known_error": "In our test of r²SCAN near 300 K on 44 crystals that are bonded in three dimensions, it lay typically 13% above single crystals' measured values and 50% above polycrystals', and one in ten was off by a factor of 2."}, "notes": ["The crystal is taken as perfectly ordered, and any mixing of its elements on one kind of site, as in a solid solution, would usually lower the conductivity, and greatly if their masses differ widely.", "The conductivity is a mean over directions, for the perfect lattice as it is at 0 K, whether or not that survives to this temperature.", "The force constants were fitted to the forces in 118 randomly displaced supercells, with Born charges found by perturbation theory with r²SCAN.", "The strongest bonds set the cubic forces' share, which says little of a loosely held atom.", "The carriers' medians are weighted by the heat that each mode carries, and that of the free path needn't be the product of the other two. These medians follow whichever modes still carry the heat, so more scattering can raise them.", "Branches are counted from the lowest at each wavevector.", "The phonons' mesh has 729 wavevectors, and a listed mode's share of the heat is that of all its equivalent wavevectors together. The modes nearest Γ also stand for the longer waves that the mesh misses, so their shares, and those of the lowest frequencies, depend on the mesh.", "Tunnelling between branches is in the conductivity, and is left out of the shares of the heat and of the medians.", "An element's sites are numbered in the order in which the structure lists them.", "Wavevectors q are in the reciprocal axes of the conventional cell.", "The remaining notes are on the crystal's structure and ground state.", "In a wide-gap oxide of Ti, V, Nb, Ta, Mo or W, the gap in r²SCAN is typically 0 to 15% below the measured edge of absorption, by our tests."], "structure": {"cell": {"a": 4.913, "b": 4.657, "c": 5.58}, "sites": [["Ga", "2a", 0, 0, 0], ["Nb", "2b", 0.5, 0, 0.3658], ["O", "4c", 0.1809, 0.2295, 0.2783], ["O", "4c", 0.3248, 0.7241, 0.5569]], "relaxed_in": "r²SCAN", "starting_structure": "a calculated one from the Alexandria database"}, "values": {"conductivity_W_per_m_K": 5.1, "conductivity_by_axis_W_per_m_K": {"a": 6.0, "b": 5.7, "c": 3.6}, "isotopically_pure_conductivity_W_per_m_K": 5.1, "conductivity_in_100_nm_grains_W_per_m_K": 3.8, "conductivity_by_axis_within_one_100_nm_grain_W_per_m_K": {"a": 4.6, "b": 4.1, "c": 2.7}, "frequency_below_which_heat_is_carried_in_100_nm_grains_cm-1": {"50%": 99, "90%": 335}, "percent_of_heat_by_the_lowest_three_branches_in_100_nm_grains": 61, "lattice_thermal_diffusivity_mm2_per_s": 1.8, "isochoric_heat_capacity_MJ_per_m3_K": 2.89, "heat_carriers": {"median_free_path_nm": 21, "median_speed_km_per_s": 3.3, "median_lifetime_ps": 4.9, "percent_of_heat_capacity_that_carries_half_the_heat": 0.68}, "frequency_below_which_heat_is_carried_cm-1": {"50%": 76, "90%": 290}, "percent_of_heat_by_frequency_cm-1": {"0 to 50": 24, "50 to 100": 40, "100 to 150": 12, "150 to 200": 8, "200 to 250": 4, "250 to 300": 3, "300 to 350": 2, "350 to 400": 1, "400 to 450": 1, "over 450": 4}, "percent_of_heat_by_branch": {"1": 15, "2": 26, "3": 31, "4": 4, "5": 2, "6": 2, "7 to 36": 20}, "modes_that_carry_the_most_heat": [{"branch": 3, "at": "q = (0, 1/9, 0)", "equivalent_wavevectors": 2, "frequency_cm-1": 61, "speed_km_per_s": 7.4, "lifetime_ps": 31, "percent_of_heat": 6.8}, {"branch": 3, "at": "q = (1/9, 0, 0)", "equivalent_wavevectors": 2, "frequency_cm-1": 58, "speed_km_per_s": 7.3, "lifetime_ps": 23, "percent_of_heat": 4.6}, {"branch": 3, "at": "q = (1/9, 1/9, 0)", "equivalent_wavevectors": 4, "frequency_cm-1": 83, "speed_km_per_s": 7.1, "lifetime_ps": 10, "percent_of_heat": 3.4}, {"branch": 3, "at": "q = (0, 0, 1/9)", "equivalent_wavevectors": 2, "frequency_cm-1": 45, "speed_km_per_s": 6.6, "lifetime_ps": 24, "percent_of_heat": 3.3}, {"branch": 2, "at": "q = (1/9, 0, 1/9)", "equivalent_wavevectors": 4, "frequency_cm-1": 40, "speed_km_per_s": 3.9, "lifetime_ps": 30, "percent_of_heat": 2.8}, {"branch": 1, "at": "q = (0, 1/9, 1/9)", "equivalent_wavevectors": 4, "frequency_cm-1": 34, "speed_km_per_s": 3.3, "lifetime_ps": 35, "percent_of_heat": 2.4}, {"branch": 2, "at": "q = (1/9, 0, 0)", "equivalent_wavevectors": 2, "frequency_cm-1": 31, "speed_km_per_s": 4.0, "lifetime_ps": 38, "percent_of_heat": 2.3}, {"branch": 2, "at": "q = (1/9, 1/9, 0)", "equivalent_wavevectors": 4, "frequency_cm-1": 41, "speed_km_per_s": 3.5, "lifetime_ps": 29, "percent_of_heat": 2.3}], "heat_capacity_weighted_anharmonic_linewidth_percent_of_frequency": 3.1, "cubic_forces_at_classical_thermal_displacements_percent_of_harmonic": 13, "four_phonon_percent_of_heat_carrying_phonons_scattering": 6, "tunnelling_percent_of_conductivity": 12}, "ground_state": {"method": "r²SCAN", "program": "dft", "energy_above_hull_meV_per_atom": 22, "magnetic_order": "none"}, "notes_on_the_results": {"notes": ["The conductivity would be 6% higher without four-phonon scattering, and unchanged in the relaxation-time approximation.", "Our own correction for the longest sound waves, which phono3py's mesh samples poorly, gives 14% of the conductivity.", "The grains' walls are taken to scatter every phonon. The conductivity in grains includes 0.63 W/(m K) of tunnelling, which was calculated again with the walls' scattering added to the modes' widths. The values by axis within one grain include tunnelling.", "Tunnelling isn't calculated again for the mean values without four-phonon scattering and with one isotope of each element, but is held at 0.63 W/(m K).", "By the fitted force constants, the lowest optical mode at Γ is 122 cm⁻¹, moving the atoms mostly along b, with 61% of its kinetic energy on Ga and 30% on Nb; and the lowest mode of the waves that double the cell, at q = (0, 0, 1/2), is 70 cm⁻¹, with 45% of its kinetic energy on Nb, 37% on Ga and 18% on O (11% on O1). A mode can be low because its atoms are heavy, so these shares needn't show which atom is held most loosely.", "A separate calculation of its harmonic spectrum, by frozen waves, found no imaginary mode at its own wavevectors.", "The remaining notes are on the crystal's structure and ground state.", "The crystal lies 22 meV per atom above another structure of this formula, one from the Materials Project in space group C2/m."]}, "run_times": {"this_property": ["Drawing of randomly displaced supercells: 1 s on 4 vCPUs (Intel Xeon).", "r²SCAN single point, 40 runs: from 7 s (60 atoms, 9 k-points) to 13 s (60 atoms, 2×2×2 k-mesh) on 16 vCPUs, summing to 6.2 min.", "r²SCAN single point, 82 runs: from 11 s (36 atoms, 2×2×2 k-mesh) to 32 s (60 atoms, 6 k-points) on 4 vCPUs (AMD EPYC), summing to 24 min.", "r²SCAN DFPT permittivity and Born charges with their ground state (12 atoms, 72 k-points, further k-points of its own for the field's response): 9 s on 16 vCPUs (AMD EPYC).", "phono3py and FourPhonon, phonon Boltzmann transport with three-phonon scattering and randomly sampled four-phonon processes, after a fit of force constants to given forces (12 atoms, 729 three-phonon q-points): 3.4 min on 16 vCPUs (Intel Xeon).", "Together these used 4.2 vCPU-hours."]}}